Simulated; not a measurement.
{"formula": "HfTaCo", "space_group": "Ima2", "property": "relaxed structure and formation energy", "method": {"name": "r²SCAN", "program": "our DFT code", "known_error": "On alloys and other crystals with few anions or none in our tests, it missed measured formation enthalpies by 0.05 eV per atom and volumes by 1.5% on average. Its competing phases and elements may have used any of our builds. Put on one zero, their energies agreed within 0.13 meV per atom in nine of ten, but about one magnetic run in fifty ended in another state."}, "notes": ["A learned potential took the relaxation's first steps, and DFT finished it. No distortion of lower symmetry was looked for, except any that an order of spins or orbitals brings, so the crystal may be unstable against one.", "The values with spin–orbit coupling rest on a further run, with no atom moved. All the others leave it out. In our tests on six compounds, our DFT code and VASP differed by 0.01 eV per atom on average in the coupling's effect on the formation energy.", "The hull is built from a list of measured and predicted phases of these elements, in the same method. Most of those were relaxed by a learned potential and then loosely by DFT, which in a few left the potential's cell as it was.", "In our tests the cohesive energies of 22 transition metals missed by 0.4 eV per atom on average, and a compound carries its elements' errors in proportion.", "The states at the Fermi level are averaged over about 0.1 eV.", "The formation energy is relative to hcp Hf, bcc Ta and ferromagnetic fcc Co (lower in r²SCAN than its usual form).", "r²SCAN puts the magnetic metals Cr, Fe and Co too low in energy beside many of their compounds, so one that has been made can seem unstable, most of all where that element is among its competing phases. In our tests, the formation energies of CoSb, Co₂P, Zr₂Co, HfCo₂, FeGe, FeSi and Cr₃Si lay about 0.1 to 0.2 eV per atom above measured ones, but those of Pt's alloys with Cr or Fe (CrPt₃, FePt, FePt₃ and Fe₃Pt) lay about as far below."], "values": {"formation_energy_eV_per_atom": -0.144, "energy_above_hull_meV_per_atom": 134, "cohesive_energy_eV_per_atom": 6.49, "band_gap_eV": 0.0, "states_at_fermi_level_per_eV_per_atom": 0.92, "unenhanced_sommerfeld_coefficient_mJ_per_K2_per_mol_of_atoms": 2.16, "density_g_per_cm3": 14.18, "volume_Å3_per_atom": 16.33, "magnetic_order": "none", "formation_energy_with_spin_orbit_eV_per_atom": -0.157, "band_gap_with_spin_orbit_eV": 0.0, "states_at_fermi_level_with_spin_orbit_per_eV_per_atom": 0.86, "dimensions_of_bonding": 3, "is_polar": true, "nearest_neighbours_Å": {"Ta–Co": 2.59, "Hf–Co": 2.65}, "neighbours": {"Hf": "4 Co (2 at 2.65 and 2 at 2.66 Å), 7 Ta at 2.88 to 3.36 Å and 4 Hf (2 at 3.23 and 2 at 3.27 Å)", "Ta": "4 Co (2 at 2.59 and 2 at 2.64 Å), 7 Hf at 2.88 to 3.36 Å and 4 Ta (2 at 3.18 and 2 at 3.37 Å)", "Co": "4 Ta (2 at 2.59 and 2 at 2.64 Å), 2 Co at 2.60 Å and 4 Hf (2 at 2.65 and 2 at 2.66 Å)"}, "lowest_mixture_of_other_formulas": [{"formula": "HfCo", "space_group": "Pm-3m", "share_of_atoms": 0.667, "formation_energy_eV_per_atom": -0.412, "structure_is_from": "the Materials Project"}, {"formula": "Ta", "space_group": "P-42_1m", "share_of_atoms": 0.333, "formation_energy_eV_per_atom": -0.01, "lies_below_the_elements_reference": true, "structure_is_from": "the Materials Project"}], "energy_above_that_mixture_meV_per_atom": 134}, "structure": {"cell": {"a": 5.192, "b": 6.23, "c": 6.058}, "sites": [["Hf", "4b", 0.25, 0.1599, 0], ["Ta", "4b", 0.25, 0.6724, 0.1702], ["Co", "4a", 0, 0, 0.3458]], "relaxed_in": "r²SCAN", "before_relaxation": {"source": "a calculated one from the Open Quantum Materials Database", "space_group": "Ima2", "cell": {"a": 5.167, "b": 6.191, "c": 6.179}, "sites": [["Hf", "4b", 0.25, 0.1634, 0], ["Ta", "4b", 0.25, 0.6657, 0.1718], ["Co", "4a", 0, 0, 0.3383]]}}, "notes_on_the_results": {"notes": ["Another structure of this formula, one from OQMD in space group Fmmm, lies 29 meV per atom below the crystal. That structure has a formation energy of −0.174 eV per atom and 16.3 Å³ per atom, and is listed with 6 atoms in its primitive cell. On its own mesh of k-points, that structure's gap is zero in r²SCAN.", "No lower state came from starting with parallel or opposed spins. The first, coarse run had moments, which died in the relaxation."]}, "run_times": {"relaxation_and_ground_state": ["The learned potential PET-OMat, first guess at the structure, which DFT may not use (6 atoms): 10 s on 4 vCPUs (AMD EPYC).", "Our DFT code, r²SCAN single point, 11 runs: from 12 s (6 atoms, 384 k-points, light settings) to 1.7 min (12 atoms, 180 k-points, spin-polarised, light settings) on 4 vCPUs, summing to 6.3 min.", "Our DFT code, r²SCAN single point, 2 runs (12 atoms, spin-polarised, light settings): 15 s (192 k-points) and 21 s (180 k-points) on 16 vCPUs (AMD EPYC).", "Our DFT code, r²SCAN relaxation, 2 runs (6 atoms, 360 k-points, spin-polarised, 7 steps): 21 to 22 s each on 16 vCPUs (AMD EPYC).", "Our DFT code, r²SCAN single point with band energies (6 atoms, 500 k-points, bands at 371 k-points): 25 s on 16 vCPUs (Intel Xeon).", "Our DFT code, r²SCAN single point with density of states (6 atoms, 192 k-points, 1,536-point k-mesh for the density of states): 30 s on 4 vCPUs (Intel Xeon).", "Our DFT code, r²SCAN+SOC single point with density of states (6 atoms, 192 k-points, 1,536-point k-mesh for the density of states): 49 s on 16 vCPUs (Intel Xeon).", "Together these used 69 vCPU-minutes."]}}